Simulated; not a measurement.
{"formula": "TlSnPS4", "space_group": "Pna2_1", "property": "surface energy and band edges", "of": {"face": "(1 0 0)", "termination": "S, with S at 0.28 Å and Tl at 0.68 Å beneath it as cut"}, "method": {"name": "r²SCAN+rVV10 on a slab, with HSE06 for the band edges that are marked so", "program": "dft", "known_error": "In our tests on ten faces, ionisation energies were on average 0.4 eV off in HSE06 and 0.8 in r²SCAN, and up to 1.1 and 1.7 too low (MgO), and seven faces' affinities 0.3 and 0.4 eV off on average, and up to 0.9 and 1.2; the surface energy is untested."}, "notes": ["The cut breaks 6.8 Sn–S (2.69 to 2.97 Å) and 6.8 Tl–S (3.30 to 3.40 Å) bonds per nm², for the two new faces together.", "The slab is bare and stoichiometric. A learned potential (PET-OMat) chose its cut and starting positions, from which r²SCAN+rVV10 relaxed it, with its middle held. A reconstruction may have been missed.", "The remaining notes are on the crystal's structure and ground state.", "The gap in r²SCAN+rVV10 is typically 20 to 30% too narrow, by our tests.", "With spin–orbit coupling a gap in r²SCAN+rVV10 is usually too narrow, so it needn't be nearer the real one than the gap without."], "structure": {"cell": {"a": 11.819, "b": 8.809, "c": 6.629}, "sites": [["Tl", "4a", 0.1038, 0.1349, 0], ["Sn", "4a", 0.1312, 0.6176, 0.0454], ["P", "4a", 0.1588, 0.3729, 0.4798], ["S", "4a", 0.0463, 0.1947, 0.4943], ["S", "4a", 0.07, 0.5736, 0.4576], ["S", "4a", 0.2374, 0.849, 0.7389], ["S", "4a", 0.2426, 0.8706, 0.2331]], "relaxed_in": "r²SCAN+rVV10", "starting_structure": "a calculated one from the Materials Project", "slab": {"atoms": 56, "thickness_A": 23.6, "surface_cell": {"a": 6.63, "b": 8.81, "gamma": 90.0}}}, "values": {"surface_energy_J_per_m2": 0.31, "ionisation_energy_eV": 5.4, "electron_affinity_eV": 3.65, "ionisation_energy_hse06_eV": 5.59, "electron_affinity_hse06_eV": 3.37, "gap_at_face_eV": 1.75, "tensile_surface_stress_averaged_over_directions_N_per_m": 0.1, "outer_atoms_move_out_from_slab_middle_A": {"S": -0.35}}, "ground_state": {"method": "r²SCAN+rVV10", "program": "dft", "energy_above_hull_meV_per_atom": 2, "magnetic_order": "none"}, "notes_on_the_results": {"notes": ["The values leave out spin–orbit coupling, which takes the crystal's gap from 1.75 to 1.62 eV, and can move both band edges.", "Another cut of this face gives 0.31 J/m²."]}, "run_times": {"this_property": ["The learned potential PET-OMat, first guess at the structure, which DFT may not use (28 atoms): 8 s on 4 vCPUs (Intel Xeon).", "The learned potential PET-OMat, screening and relaxations of candidate slabs, 3 runs (at most 128 atoms): from 73 s (1 face) to 10 min (14 faces) on 16 vCPUs (AMD EPYC), summing to 14 min.", "r²SCAN+rVV10 relaxation in a fixed cell, 10 runs (6 k-points, cell with vacuum): from 23 s (28 atoms, 7 steps) to 90 s (84 atoms, 8 steps) on 16 vCPUs (AMD EPYC), summing to 9.5 min.", "r²SCAN+rVV10 single point, 14 runs: from 13 s (56 atoms, 2 k-points, cell with vacuum) to 1.7 min (84 atoms, 8 k-points, cell with vacuum) on 16 vCPUs (AMD EPYC), summing to 7.8 min.", "r²SCAN+rVV10 single point, 3 runs (28 atoms): from 19 s to 25 s (both of those: 4 k-points, cell with vacuum) on 4 vCPUs (AMD EPYC), summing to 69 s.", "r²SCAN+rVV10 single point with band energies, 5 runs (cell with vacuum): from 67 s (56 atoms, 12 k-points, bands at 20 k-points) to 2.3 min (84 atoms, 8 k-points, bands at 17 k-points) on 16 vCPUs (AMD EPYC), summing to 8.7 min.", "r²SCAN+rVV10 single point with band energies (28 atoms, 18 k-points, bands at 1 k-point): 22 s on 4 vCPUs (AMD EPYC).", "HSE06 single point with band energies (28 atoms, 18 k-points, bands at 1 k-point): 31 s on 32 vCPUs (AMD EPYC).", "HSE06 single point, 4 runs (cell with vacuum): from 37 s (28 atoms, 4 k-points) to 88 s (56 atoms, 4 k-points) on 16 vCPUs (AMD EPYC), summing to 3.7 min.", "Together these used 12 vCPU-hours.", "These runs were for 5 cuts of its faces together."]}}